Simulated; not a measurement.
{"formula": "RuS3O9", "space_group": "Cc", "property": "electric field gradients and quadrupole couplings", "method": {"name": "r²SCAN", "program": "dft", "known_error": "In our tests on 74 crystals, 83 quadrupole couplings of various elements lay typically 10% from the measured ones, and within 25% four times in five, though small ones can be far off."}, "notes": ["The gradients are for atoms at rest. Vzz is the tensor's principal value of largest size. A coupling is the size of eQVzz/h, for the isotope's tabulated quadrupole moment Q (Stone, IAEA, INDC(NDS)-0833, 2021). A site's number counts its element's sites in the structure's order.", "The remaining notes are on the crystal's structure and ground state.", "The gap in r²SCAN is typically 20 to 30% too narrow, by our tests."], "caution": "Some of these results are doubtful; see the notes after them.", "structure": {"cell": {"a": 12.879, "b": 7.667, "c": 9.354, "beta": 130.02}, "sites": [["Ru", "4a", 0, 0.2332, 0], ["S", "4a", 0.0952, 0.4214, 0.7863], ["S", "4a", 0.2016, 0.0563, 0.2265], ["S", "4a", 0.3408, 0.4531, 0.633], ["O", "4a", 0.0245, 0.4252, 0.8637], ["O", "4a", 0.0626, 0.2778, 0.6686], ["O", "4a", 0.0945, 0.4049, 0.2226], ["O", "4a", 0.1657, 0.1094, 0.0442], ["O", "4a", 0.2551, 0.3991, 0.9656], ["O", "4a", 0.2556, 0.3093, 0.5897], ["O", "4a", 0.3307, 0.1303, 0.3974], ["O", "4a", 0.3807, 0.4491, 0.2956], ["O", "4a", 0.4583, 0.4217, 0.6457]], "relaxed_in": "r²SCAN", "starting_structure": "a calculated one from the Alexandria database"}, "values": {"sites": {"Ru": {"Vzz_1e21_V_per_m2": -10.6, "asymmetry": 0.26, "isotope": "101Ru", "quadrupole_coupling_size_MHz": 118, "highest_NQR_line_MHz": 34.9}, "S1": {"Vzz_1e21_V_per_m2": 6.56, "asymmetry": 0.58, "isotope": "33S", "quadrupole_coupling_size_MHz": 11.0, "highest_NQR_line_MHz": 5.81}, "S2": {"Vzz_1e21_V_per_m2": 11.2, "asymmetry": 0.94, "isotope": "33S", "quadrupole_coupling_size_MHz": 18.8, "highest_NQR_line_MHz": 10.7}, "S3": {"Vzz_1e21_V_per_m2": 6.64, "asymmetry": 0.7, "isotope": "33S", "quadrupole_coupling_size_MHz": 11.1, "highest_NQR_line_MHz": 6.01}, "O1": {"Vzz_1e21_V_per_m2": 14.7, "asymmetry": 0.37, "Vzz_axis": "towards a neighbouring S", "isotope": "17O", "quadrupole_coupling_size_MHz": 9.1, "highest_NQR_line_MHz": 2.66}, "O2": {"Vzz_1e21_V_per_m2": 11.7, "asymmetry": 0.34, "Vzz_axis": "towards a neighbouring S", "isotope": "17O", "quadrupole_coupling_size_MHz": 7.24, "highest_NQR_line_MHz": 2.13}, "O3": {"Vzz_1e21_V_per_m2": 15.7, "asymmetry": 0.17, "Vzz_axis": "towards a neighbouring S", "isotope": "17O", "quadrupole_coupling_size_MHz": 9.7, "highest_NQR_line_MHz": 2.89}, "O4": {"Vzz_1e21_V_per_m2": -12.7, "asymmetry": 0.29, "Vzz_axis": "at 86° to its shortest bond (to S)", "isotope": "17O", "quadrupole_coupling_size_MHz": 7.88, "highest_NQR_line_MHz": 2.33}, "O5": {"Vzz_1e21_V_per_m2": 17.6, "asymmetry": 0.77, "Vzz_axis": "at 29° to its shortest bond (to S)", "isotope": "17O", "quadrupole_coupling_size_MHz": 10.9, "highest_NQR_line_MHz": 3.0}, "O6": {"Vzz_1e21_V_per_m2": 12.0, "asymmetry": 0.18, "Vzz_axis": "towards a neighbouring S", "isotope": "17O", "quadrupole_coupling_size_MHz": 7.44, "highest_NQR_line_MHz": 2.22}, "O7": {"Vzz_1e21_V_per_m2": 11.0, "asymmetry": 0.45, "Vzz_axis": "towards a neighbouring S", "isotope": "17O", "quadrupole_coupling_size_MHz": 6.84, "highest_NQR_line_MHz": 1.98}, "O8": {"Vzz_1e21_V_per_m2": 15.4, "asymmetry": 0.11, "Vzz_axis": "towards a neighbouring S", "isotope": "17O", "quadrupole_coupling_size_MHz": 9.51, "highest_NQR_line_MHz": 2.84}, "O9": {"Vzz_1e21_V_per_m2": 14.7, "asymmetry": 0.21, "Vzz_axis": "towards a neighbouring S", "isotope": "17O", "quadrupole_coupling_size_MHz": 9.12, "highest_NQR_line_MHz": 2.71}}}, "ground_state": {"method": "r²SCAN", "program": "dft", "energy_above_hull_meV_per_atom": 45, "magnetic_order": "none"}, "notes_on_the_results": {"notes": ["By Löwdin's projections, O3's p orbital along the axis of Vzz holds 1.43 electrons, and the two across it 1.79 each on average; O5's p orbital along the axis of Vzz holds 1.35 electrons, and the two across it 1.78 each on average; O8's p orbital along the axis of Vzz holds 1.42 electrons, and the two across it 1.78 each on average. These counts move charge from anions to cations, so they compare only between sites with like neighbours, and to about 0.03 electron. In our tests such counts followed large changes of a gradient, but not always those of about 10%.", "Where the asymmetry is near 1, Vzz's sign and axis say little."]}, "run_times": {"this_property": ["r²SCAN single point with electric field gradients (26 atoms, 108 k-points): 15 s on 16 vCPUs (AMD EPYC).", "r²SCAN single point (26 atoms, 108 k-points): 23 s on 16 vCPUs (AMD EPYC).", "Together these used 10 vCPU-minutes."]}}